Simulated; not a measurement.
{"defect": "interstitial H", "place": "4.6 Å into the amorphous Al₂O₃ from interface 1, amorphous Si₃N₄ under amorphous Al₂O₃", "stack": "amorphous Al₂O₃ on amorphous Si₃N₄", "series": ["interstitial H in a stack of amorphous Al₂O₃ on amorphous Si₃N₄, by its depth at interface 2, amorphous Si₃N₄ over amorphous Al₂O₃"], "model": "The clean cell has 256 atoms and is 11.0 × 11.0 Å in the plane. It repeats 12 Å of amorphous Si₃N₄ and 11 Å of amorphous Al₂O₃, with no vacuum. The periodic stack has 12 Å of amorphous Si₃N₄ and 11 Å of amorphous Al₂O₃, with two abrupt interfaces and no hydrogen. Both glasses were melted and quenched together, with walls to keep their atoms from mixing, on the learned potential NEP89, and then annealed on the learned potential PET-MAD, while a restraint kept the layers from polarising along the normal. This one was chosen from 8 that r²SCAN relaxed, by their energies, gaps, built-in fields and odd coordinations. r²SCAN aged it by keeping whichever of 280 local disturbances lowered it, and relaxed its atoms and its period at a fixed area. It keeps a mean in-plane compression of 3 GPa, the interfaces' own included. The disorder of so small a cell leaves a built-in field of about 0.4 V/nm in the amorphous Si₃N₄ and 0.8 V/nm in the amorphous Al₂O₃, in r²SCAN. It is one model of many possible local structures. Its offsets depend much on the model, and shouldn't be taken for a real stack's. It puts Al₂O₃'s conduction edge over 1 eV under Si₃N₄'s, where this study's stacks of each on Si imply about 0.3 eV.", "method": "Plane-wave PAW DFT in our DFT code, with waves that fade out about a cutoff of 510 eV and end at 561, the one k-point (¼, ¼, ¼) and 0.01 eV of Gaussian smearing. The meta-GGA r²SCAN and the screened hybrid HSE06 each relaxed all the atoms, at a fixed lattice. The learned potential PET-MAD, which knows no charge, relaxed 74 starts near this site and proposed 27 forms. Rough neutral single points, and then the relaxed states' orbitals, suggested which charges could be stable with the Fermi level between about -1.6 and 3.3 eV on HSE06's scale below. No charge past ±4 was tried, nor past ±2 in a cell that differs from the clean one only by an O atom or an added H. r²SCAN relaxed the likeliest forms, and some that were built by rule, with the charge +1, 0 or −1. In each charge that it held, it also relaxed any new form among the lowest two that another learned potential found from those forms and 32 or more distortions. That search had two rounds, whose starts and forms are counted together, repeats included. The second had more and other distortions, and handed up to twice as many forms to r²SCAN. HSE06 relaxed the lowest of them and further starts, with the charge +1, 0 or −1. Each charge's lowest state was then solved again, in every functional, with a free spin and a search for lower electronic states. A charge counts only if it stays at the defect. Its periodic images are removed by this study's own solution of Komsa and Pasquarello's model, with a Gaussian charge and a fitted dipole between layers of calculated permittivity, lined up at the far atoms. As a check, HSE06 relaxed each state again in a cell of twice the area, without that search. A layer's band edges are calculated apart, in the same functional on a k-mesh, and lined up by the potential at its inner atoms. They are the bulk material's, and lack a thin layer's confinement, though a monolayer's are those of the lone sheet. A crystal's have r²SCAN's shift from spin–orbit coupling, which nothing else has, and a glass's lie in the tails of its bands. No energy has vibrations or temperature.", "known_errors": "Against 10 measured levels of dangling bonds at Si and SiC under SiO₂, HSE06 was 0.58 eV off on average (28% of the gap). That failed our check, as it did no better between like cases than predicting no change. On Si its +1/0 levels were on average 0.31 eV too low (28%), and its 0/−1 levels 0.13 eV too high (12%). On SiC those of a C adatom over a second-layer C, which may not be the measured centre, were 2.01 eV too high (62%). Against 46 measured levels of main-group defects in bulk crystals, placed in the middle of such stacks' channels, HSE06 gave a value for 43, and was 0.13 eV off on average (7% of the gap). That missed our marks, but beat predicting no change between like cases. Against 24 measured levels of transition metals placed likewise, HSE06 was 0.18 eV off on average (13% of the gap). That passed our check. Against 9 measured levels in insulators, which are less surely assigned, HSE06 gave a value for 7, and was 0.54 eV off on average (8% of the insulator's calculated gap), mostly too low. That missed our marks, but beat predicting no change between like cases. Against 36 measured valence offsets at insulators, HSE06 was 0.73 eV off on average (36% of their size), mostly too low. That missed our marks, but beat predicting no change between like cases. HSE06's isotropic hyperfine couplings were a median of 22% from 9 measured ones. That missed our marks, but beat predicting no change between like cases. This stack's HSE06 barrier for electrons from amorphous Si₃N₄ into amorphous Al₂O₃, as a mean over its interfaces, is 1.60 eV (29% of the latter layer's calculated gap) under the difference of their measured barriers on Si, and has the opposite sign, so which side's band edge is the higher is probably wrong here. At the nitride's K centre (a dangling bond on Si with three N behind it), HSE06 had the neutral's spin on that Si, as measured, at 6 of 6 sites, and the measured negative U at 2 of 6 sites (with no value at 1). The mean of its two levels was 1.22 eV too low (27% of the gap). This is no independent check. A 4×4 k-mesh moved r²SCAN's formation energies of seven defects by up to 0.03 eV (about 1%) in a stack on Si that is 12 Å wide, and a Si vacancy's by 0.18 eV (about 5%) in one of 11 Å. The search for forms had one round unless the method says two, and it can miss a lower one, above all in a glass. After one round, a harder search put some charge over 0.1 eV lower in r²SCAN in 18 of 70 random defects, by 0.55 eV on average (19% of those formation energies) and up to 1.3. After two, a third round did so in 8 of 50 others, by 0.47 eV on average (23% of those formation energies) and up to 1.0. A state with fewer than two unpaired electrons had our DFT code's light search for lower electronic states, and its standard one lowered none of 180 such states. In 139 defects, VASP's r²SCAN levels on the same structures differed by 0.02 eV on average (0.8% of the first layer's HSE06 gap).", "notes": ["In HSE06's charge 0 the H is no atom or hydride, but still a proton on an anion, and each electron beyond charge +1 lies on the stack's own atoms beside it.", "In charge +1 it lies 3.0 Å into the amorphous Al₂O₃ from interface 1, amorphous Si₃N₄ under amorphous Al₂O₃.", "In HSE06 the conduction band of amorphous Al₂O₃ reaches into the gap of amorphous Si₃N₄, to 3.03 eV, so a level or a Fermi level over that lies in that band.", "At a level outside the gap of amorphous Si₃N₄, one of the two charges would in time give its carrier to those bands. It stays at the defect here, since this thin cell's gap is wider or its own atoms hold it."], "conventions": "Edges, levels and orbitals count from each functional's own valence edge of amorphous Si₃N₄, where that layer comes nearest to the defect. A formation energy has the Fermi level there, and exchanges atoms with H₂ molecules. Atoms keep their numbers in the clean stack. The near atoms' places count from the defect's centre, with z across the layers. Each is at its periodic image nearest that, so a bond may cross the cell's edge. An IAO charge is an atom's charge in our DFT code's intrinsic atomic orbitals. A distortion includes any shift of whole layers against each other, which so small a cell can exaggerate.", "band_edges_eV": {"HSE06": {"amorphous Si₃N₄": {"valence": 0.0, "conduction": 4.44}, "amorphous Al₂O₃": {"valence": -2.41, "conduction": 3.03}}, "HISS": {"amorphous Si₃N₄": {"valence": 0.0, "conduction": 5.27}, "amorphous Al₂O₃": {"valence": -2.6, "conduction": 3.91}}, "TASK": {"amorphous Si₃N₄": {"valence": 0.0, "conduction": 4.51}, "amorphous Al₂O₃": {"valence": -2.35, "conduction": 3.77}}, "r²SCAN": {"amorphous Si₃N₄": {"valence": 0.0, "conduction": 3.55}, "amorphous Al₂O₃": {"valence": -2.19, "conduction": 2.18}}}, "lowest held charges as the Fermi level rises through the gap of amorphous Si₃N₄": {"HSE06": ["+1", "−1"], "HISS": ["+1", "−1"], "TASK": ["+1", "−1"], "r²SCAN": ["+1", "−1"]}, "charge_transition_levels": [{"charges": "+1/0", "eV": {"HSE06": 2.76, "HISS": 3.26, "TASK": 2.17, "r²SCAN": 1.95}, "against amorphous Si₃N₄": {"in the gap": ["HSE06", "HISS", "TASK", "r²SCAN"]}, "in_HSE06": {"both_charges_can_be_the_lowest": false, "mass_weighted_distortion_angstrom_root_u": 7.7, "note": "The two charges differ in their bonds, so the distortion and any relaxation energy include that rebonding, which may have a barrier.", "from the edges of amorphous Si₃N₄, eV": {"over_valence": 2.76, "under_conduction": 1.68}, "from the edges of amorphous Al₂O₃, eV": {"over_valence": 5.17, "under_conduction": 0.26}, "eV in a cell of twice the area": 2.86}}, {"charges": "+1/−1", "eV": {"HSE06": 1.27, "HISS": 1.72, "TASK": 0.52, "r²SCAN": 0.52}, "against amorphous Si₃N₄": {"in the gap": ["HSE06", "HISS", "TASK", "r²SCAN"]}, "in_HSE06": {"both_charges_can_be_the_lowest": true, "mass_weighted_distortion_angstrom_root_u": 7.1, "note": "The two charges differ in their bonds, so the distortion and any relaxation energy include that rebonding, which may have a barrier.", "from the edges of amorphous Si₃N₄, eV": {"over_valence": 1.27, "under_conduction": 3.17}, "from the edges of amorphous Al₂O₃, eV": {"over_valence": 3.68, "under_conduction": 1.76}, "eV in a cell of twice the area": 1.28}}, {"charges": "0/−1", "eV": {"HSE06": -0.23, "HISS": 0.18, "TASK": -1.12, "r²SCAN": -0.91}, "against amorphous Si₃N₄": {"under the valence edge": ["HSE06", "TASK", "r²SCAN"], "in the gap": ["HISS"]}, "in_HSE06": {"both_charges_can_be_the_lowest": false, "mass_weighted_distortion_angstrom_root_u": 4.5, "note": "The two charges differ in their bonds, so the distortion and any relaxation energy include that rebonding, which may have a barrier.", "from the edges of amorphous Si₃N₄, eV": {"over_valence": -0.23, "under_conduction": 4.67}, "from the edges of amorphous Al₂O₃, eV": {"over_valence": 2.18, "under_conduction": 3.25}, "at the fixed atoms of charge 0": {"vertical_level_eV": 3.66, "relaxation_energy_eV": 3.88}, "eV in a cell of twice the area": -0.29}}], "U = E(q+1) + E(q−1) − 2E(q), in eV, by q": {"0": {"HSE06": -2.99, "HISS": -3.08, "TASK": -3.3, "r²SCAN": -2.86}}, "charge_states": [{"charge": "+1", "formation_energy_eV": {"HSE06": -0.98, "HISS": -1.45, "r²SCAN": -0.24}, "in_HSE06": {"net_spin_moment_mu_B": 0, "atoms": [{"atom": "H257", "bonds_angstrom": {"O186": 0.97}, "iao_charge": 0.39}], "new_bonds_angstrom": {"O186–H257": 0.97}, "largest_move_of_a_host_atom_angstrom": {"within 5 Å": 0.22, "beyond": 0.06}, "included_correction_for_periodic_images_eV": 0.12, "near_atoms_angstrom": {"O245": [0.46, 1.38, 0.3], "Al158": [1.91, 0.95, -0.56], "O249": [-1.58, 0.82, 1.47], "Al157": [-1.29, 1.96, 0.07], "O223": [0.78, -0.71, 2.19], "O230": [1.04, 0.53, -2.26], "O218": [2.52, -0.54, 0.22], "Al128": [-0.16, 0.78, 2.54], "H257": [-2.25, -0.46, -1.52], "O186": [-1.58, -0.53, -2.23], "O215": [-1.09, 2.19, -1.67], "Al133": [-0.77, 0.92, -2.84], "Al160": [0.27, -2.35, 2.14], "O214": [-1.44, -2.5, 1.57], "O234": [0.64, -2.07, -2.61], "Al146": [2.63, -0.37, 2.12], "Al166": [-3.23, 0.43, 1.15]}}, "change of HSE06's formation energy in a cell of twice the area, eV": 0.01, "higher_forms_without_the_electronic_search": {"HSE06": [{"eV_higher": 0.17, "net_spin_moment_mu_B": 0, "new_bonds_angstrom": {"O245–H257": 0.96}, "broken_bonds_angstrom": {"Al148–O245": 2.72}}], "r²SCAN": [{"eV_higher": 0.11, "net_spin_moment_mu_B": 0, "new_bonds_angstrom": {"O245–H257": 0.96}, "broken_bonds_angstrom": {"Al148–O245": 2.74}}, {"eV_higher": 1.1, "net_spin_moment_mu_B": 0, "new_bonds_angstrom": {"Al143–O217": 2.1, "O249–H257": 0.97}}, {"eV_higher": 1.28, "net_spin_moment_mu_B": 0, "new_bonds_angstrom": {"Al128–O243": 1.92, "O223–H257": 0.99}, "broken_bonds_angstrom": {"Al128–O223": 3.41, "Al176–O243": 2.35}}]}}, {"charge": "0", "formation_energy_eV": {"HSE06": 1.78, "HISS": 1.82, "r²SCAN": 1.71}, "in_HSE06": {"net_spin_moment_mu_B": 1, "atoms": [{"atom": "H257", "bonds_angstrom": {"O245": 0.984}, "iao_charge": 0.35}, {"atom": "Al160", "bonds_angstrom": {"O222": 1.763, "O223": 1.776, "O214": 1.805}, "bond_angles_degrees": [106.0, 111.6, 114.4], "iao_charge": 0.99, "iao_charge_in_the_clean_stack": 1.38}, {"atom": "Al148", "bonds_angstrom": {"O198": 1.776, "O237": 1.782, "O246": 1.789, "O189": 1.791}, "bond_angles_degrees": [88.4, 102.1, 108.3, 110.9, 113.4, 133.1], "iao_charge": 1.36, "iao_charge_in_the_clean_stack": 1.33}, {"atom": "O245", "bonds_angstrom": {"H257": 0.984, "Al158": 1.788, "Al157": 1.921}, "bond_angles_degrees": [104.1, 107.2, 140.8], "iao_charge": -0.78, "iao_charge_in_the_clean_stack": -0.91}, {"atom": "O196", "bonds_angstrom": {"Al144": 1.746, "Al175": 1.861, "Al170": 1.939}, "bond_angles_degrees": [105.9, 110.7, 134.1], "iao_charge": -0.9, "iao_charge_in_the_clean_stack": -0.88}], "new_bonds_angstrom": {"Al170–O196": 1.94, "O245–H257": 0.98}, "broken_bonds_angstrom": {"Al148–O245": 2.82, "Al160–O196": 3.04}, "largest_move_of_a_host_atom_angstrom": {"within 5 Å": 0.99, "beyond": 0.36}, "hirshfeld_spins": {"Al160": 0.44, "H257": 0.08}, "hyperfine_couplings_MHz": [{"atom": "Al160", "isotope": "Al-27", "isotropic": 821.1, "principal_values": [782.2, 782.7, 898.3]}, {"atom": "O214", "isotope": "O-17", "isotropic": -77.3, "principal_values": [-90.8, -70.9, -70.2]}, {"atom": "O223", "isotope": "O-17", "isotropic": -40.5, "principal_values": [-54.9, -33.5, -33.2]}, {"atom": "O245", "isotope": "O-17", "isotropic": -34.4, "principal_values": [-47.9, -27.7, -27.5]}], "localised_orbitals": [{"eV": 0.78, "spin": "up", "filling": 1.0, "share_on_the_near_atoms": 0.82, "largest_shares": {"Al160": 0.39, "H257": 0.19, "O214": 0.06}}, {"eV": 3.3, "spin": "down", "filling": 0.0, "share_on_the_near_atoms": 0.59, "largest_shares": {"Al160": 0.23, "H257": 0.14, "O214": 0.05}}], "included_correction_for_periodic_images_eV": 0.0, "near_atoms_angstrom": {"H257": [0.0, 0.0, 0.0], "O245": [0.27, 0.94, 0.04], "Al158": [1.93, 0.95, -0.63], "Al160": [0.24, -2.05, 1.18], "O223": [0.76, -0.67, 2.18], "O249": [-1.59, 0.94, 1.54], "Al157": [-1.33, 2.0, 0.05], "O218": [2.55, -0.52, 0.22], "O230": [1.09, 0.56, -2.32], "Al128": [-0.18, 0.79, 2.62], "O186": [-1.61, -0.43, -2.2], "Al133": [-0.85, 0.96, -2.77], "O215": [-1.1, 2.31, -1.67], "O214": [-1.47, -2.51, 1.52], "Al146": [2.61, -0.36, 2.14], "O234": [0.62, -2.07, -2.65], "Al166": [-3.22, 0.44, 1.18], "O246": [2.38, 2.53, 0.26], "O189": [-0.45, 3.41, 0.67], "O198": [1.13, 2.06, 2.69], "Al148": [1.19, 3.26, 1.37], "O222": [1.2, -3.51, 1.42], "Al144": [-1.79, -3.07, 3.2], "O196": [-0.22, -3.34, 3.9], "O237": [1.3, 5.04, 1.35], "Al170": [0.64, -4.67, 2.78], "Al175": [-0.25, -3.02, 5.73]}}, "change of HSE06's formation energy in a cell of twice the area, eV": 0.11, "higher_forms_without_the_electronic_search": {"r²SCAN": [{"eV_higher": 0.51, "net_spin_moment_mu_B": 1}]}}, {"charge": "−1", "formation_energy_eV": {"HSE06": 1.56, "HISS": 1.99, "r²SCAN": 0.81}, "in_HSE06": {"net_spin_moment_mu_B": 0, "atoms": [{"atom": "H257", "bonds_angstrom": {"Al160": 1.574}, "iao_charge": -0.25}, {"atom": "Al160", "bonds_angstrom": {"H257": 1.574, "O223": 1.767, "O222": 1.783, "O214": 1.807}, "bond_angles_degrees": [98.4, 104.9, 111.3, 111.6, 114.3, 115.0], "iao_charge": 1.15, "iao_charge_in_the_clean_stack": 1.38}, {"atom": "O196", "bonds_angstrom": {"Al144": 1.75, "Al175": 1.847, "Al170": 1.947}, "bond_angles_degrees": [104.2, 111.3, 134.7], "iao_charge": -0.9, "iao_charge_in_the_clean_stack": -0.88}], "new_bonds_angstrom": {"Al160–H257": 1.57, "Al170–O196": 1.95}, "broken_bonds_angstrom": {"Al160–O196": 3.07}, "largest_move_of_a_host_atom_angstrom": {"within 5 Å": 1.01, "beyond": 0.08}, "included_correction_for_periodic_images_eV": 0.09, "near_atoms_angstrom": {"O245": [0.46, 1.44, 0.33], "H257": [0.08, -1.6, -0.34], "Al158": [1.9, 0.97, -0.52], "O249": [-1.58, 0.81, 1.48], "Al160": [0.26, -2.04, 1.16], "Al157": [-1.31, 1.99, 0.12], "O223": [0.79, -0.69, 2.17], "O230": [1.05, 0.54, -2.2], "O218": [2.56, -0.53, 0.24], "Al128": [-0.14, 0.79, 2.53], "O186": [-1.67, -0.44, -2.27], "Al133": [-0.79, 0.92, -2.67], "O215": [-1.1, 2.28, -1.61], "O214": [-1.46, -2.48, 1.51], "Al146": [2.62, -0.35, 2.15], "Al166": [-3.22, 0.4, 1.15], "O234": [0.6, -2.07, -2.71], "O222": [1.18, -3.54, 1.39], "Al144": [-1.77, -3.09, 3.17], "O196": [-0.2, -3.33, 3.9], "Al170": [0.64, -4.67, 2.77], "Al175": [-0.25, -3.01, 5.72]}}, "change of HSE06's formation energy in a cell of twice the area, eV": 0.04, "higher_forms_without_the_electronic_search": {"r²SCAN": [{"eV_higher": 0.36, "net_spin_moment_mu_B": 0, "new_bonds_angstrom": {"Al145–O256": 1.88, "Al160–H257": 1.58}, "broken_bonds_angstrom": {"Al133–O180": 2.52, "Al145–O234": 3.08, "Al160–O196": 3.09}}, {"eV_higher": 0.99, "net_spin_moment_mu_B": 0, "new_bonds_angstrom": {"Al140–O185": 1.95, "Al144–H257": 1.64, "Al151–H257": 1.77}, "broken_bonds_angstrom": {"Al151–O185": 2.77}}, {"eV_higher": 1.49, "net_spin_moment_mu_B": 0, "new_bonds_angstrom": {"Al133–H257": 1.72, "Al157–H257": 1.76}, "broken_bonds_angstrom": {"Al133–O180": 2.81}}, {"eV_higher": 1.94, "net_spin_moment_mu_B": 0, "new_bonds_angstrom": {"Al128–H257": 1.77, "Al160–H257": 1.72}}, {"eV_higher": 2.33, "net_spin_moment_mu_B": 0, "new_bonds_angstrom": {"Al128–O245": 1.98, "Al128–H257": 1.84, "Al166–H257": 1.69}, "broken_bonds_angstrom": {"Al140–O255": 2.52, "Al148–O245": 2.57}}, {"eV_higher": 2.37, "net_spin_moment_mu_B": 0, "new_bonds_angstrom": {"Al146–H257": 1.54, "Al158–H257": 1.69}}]}}], "agreement_of_the_functionals": {"formation_energies_of_one_sign": "3 of 3"}, "run_times": ["r²SCAN relaxation in our DFT code (256 atoms): 40 s on 16 vCPUs (AMD EPYC).", "search of the defect's forms with the learned potential PET-MAD, 2 runs (257 atoms): 394 to 400 s each on 16 vCPUs (AMD EPYC).", "r²SCAN single point with a search for lower states in our DFT code (256 atoms): 75 s on 16 vCPUs (AMD EPYC).", "r²SCAN rough single points on the proposed forms in our DFT code, 8 runs (257 atoms): 32 to 110 s each on 16 vCPUs (AMD EPYC 9755, Intel Xeon 6975P-C).", "r²SCAN relaxation in our DFT code, 30 runs (256 to 257 atoms): 9 to 20 s each on one H100.", "relaxations with a learned potential, and not DFT, 6 runs (257 atoms): 10 to 22 s each on one shared H100.", "r²SCAN single point with a search for lower states in our DFT code, 3 runs (257 atoms): 10 to 12 s each on one H100.", "HSE06 relaxation in our DFT code (256 atoms): 243 s on 16 vCPUs (AMD EPYC).", "HSE06 single point with a search for lower states in our DFT code (256 atoms): 25 s on one H200.", "HSE06 relaxation in our DFT code, 7 runs (257 to 513 atoms): 13 to 57 s each on one H100.", "HSE06 single point with a search for lower states in our DFT code, 5 runs (257 atoms): 26 to 101 s each on one H100.", "HISS single point with a search for lower states in our DFT code, 3 runs (257 atoms): 39 to 43 s each on one H100.", "HISS single point with a search for lower states in our DFT code (256 atoms): 45 s on one H200.", "TASK single point with a search for lower states in our DFT code, 3 runs (257 atoms): 11 to 12 s each on one H100.", "TASK single point with a search for lower states in our DFT code (256 atoms): 76 s on 16 vCPUs (AMD EPYC).", "HSE06 relaxation in our DFT code (512 atoms): 19 s on one H200."]}